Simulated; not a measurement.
{"formula": "YNiSi3", "space_group": "Cmmm", "property": "formation and cohesive energy", "units": {"formation energy": "eV per atom", "cohesive energy": "eV per atom"}, "notes": ["These energies are for 0 K, without zero-point motion, and without spin–orbit coupling unless their method names it.", "The starting structure is a calculated one from the Materials Project, with 10 atoms in the primitive cell.", "A method without structure_from relaxed the crystal itself. Its time sums all of its runs on this crystal, with any search of magnetic orders. A method with structure_from starts from that ground state, whose runs its time leaves out, and so does one with relaxed_again_from, which then relaxes the crystal by its own method. Runs on elements and free atoms, which many crystals share, are mostly left out too. Machines differ, so like runs' times can differ severalfold. K-points are counted before symmetry."], "notes_on_several_methods": [{"methods": ["B3LYP", "HSE06", "HSE06+D3", "HSEsol", "PBE0", "r²SCAN0", "r²SCANh"], "note": "Elemental Ni's magnetic order and energy are in doubt, since its d orbitals have several states. In our tests in HSE06, a ferromagnet of lower symmetry lay 0.05 eV per atom below the cubic one that was compared."}], "calculated": {"the local density approximation": [{"method": "LDA", "program": "our DFT code", "notes": ["Its PAW files were made for PBE, and in tests two programs' LDA formation energies typically differed by 0.01 eV per atom, and by 0.02 in oxides."], "values": {"formation energy": -0.803}, "vCPU_hours": 0.14, "longest_run": "Our DFT code, LDA relaxation (10 atoms, 240 k-points, 5 steps): 16 s on 4 vCPUs (AMD EPYC)"}], "GGAs": [{"method": "BLYP", "program": "our DFT code", "values": {"formation energy": -0.526}, "vCPU_hours": 0.17, "longest_run": "Our DFT code, BLYP single point (10 atoms, 243 k-points, spin-polarised, light settings): 29 s on 4 vCPUs (AMD EPYC)"}, {"method": "PBE", "program": "our DFT code", "values": {"formation energy": -0.698}, "vCPU_hours": 0.22, "longest_run": "Our DFT code, PBE single point (10 atoms, 560 k-points): 35 s on 4 vCPUs (AMD EPYC)"}, {"method": "PBEsol", "program": "our DFT code", "values": {"formation energy": -0.784}, "vCPU_hours": 0.15, "longest_run": "Our DFT code, PBEsol relaxation (10 atoms, 240 k-points, 5 steps): 16 s on 4 vCPUs (AMD EPYC)"}, {"method": "revPBE", "program": "our DFT code", "values": {"formation energy": -0.67}, "vCPU_hours": 0.21, "longest_run": "Our DFT code, revPBE single point (10 atoms, 243 k-points, spin-polarised, light settings): 22 s on 4 vCPUs (AMD EPYC)"}, {"method": "RPBE", "program": "our DFT code", "values": {"formation energy": -0.658}, "vCPU_hours": 0.17, "longest_run": "Our DFT code, RPBE single point (10 atoms, 243 k-points, spin-polarised, light settings): 25 s on 4 vCPUs (AMD EPYC)"}], "GGAs with dispersion forces": [{"method": "BEEF-vdW", "program": "VASP 6.6.1", "values": {"formation energy": -0.652}}, {"method": "optB86b-vdW", "program": "VASP 6.6.1", "values": {"formation energy": -0.718}}, {"method": "PBE+D3", "program": "our DFT code", "values": {"formation energy": -0.773}, "vCPU_hours": 0.32, "longest_run": "Our DFT code, PBE+D3 single point with band energies (10 atoms, 280 k-points, bands at 270 k-points): 29 s on 16 vCPUs (AMD EPYC)"}, {"method": "rev-vdW-DF2", "program": "VASP 6.6.1", "values": {"formation energy": -0.714}}, {"method": "revPBE+D3", "program": "our DFT code", "values": {"formation energy": -0.812}, "vCPU_hours": 0.24, "longest_run": "Our DFT code, revPBE+D3 relaxation (10 atoms, 640 k-points, 4 steps): 24 s on 16 vCPUs (AMD EPYC)"}, {"method": "rVV10", "program": "VASP 6.6.1", "values": {"formation energy": -0.593}}, {"method": "vdW-DF-cx", "program": "VASP 6.6.1", "values": {"formation energy": -0.758}}, {"method": "vdW-DF2", "program": "VASP 6.6.1", "values": {"formation energy": -0.442}}, {"method": "vdW-DF3-opt2", "program": "VASP 6.6.1", "values": {"formation energy": -0.723}}], "meta-GGAs": [{"method": "LAK", "program": "VASP 6.6.1", "values": {"formation energy": -0.558}, "notes_on_the_results": {"notes": ["Its formation energy is from hcp Y (space group P6_3/mmc, ferromagnetic in LAK, unlike the real metal), ferromagnetic fcc Ni (space group Fm-3m) and Si (space group Fd-3m)."]}}, {"method": "MS2", "program": "VASP 6.6.1", "values": {"formation energy": -0.59}, "notes_on_the_results": {"notes": ["Its formation energy is from hcp Y (space group P6_3/mmc, ferromagnetic in MS2, unlike the real metal), ferromagnetic fcc Ni (space group Fm-3m) and Si (space group Fd-3m)."]}}, {"method": "revTPSS", "program": "VASP 6.6.1", "notes": ["In our tests this functional took one or more elements, which it isn't run on, to energies that seem too low by over 0.1 eV per atom. A compound could do the same."], "values": {"formation energy": -0.788}}, {"method": "r²SCAN", "program": "our DFT code", "values": {"formation energy": -0.71, "cohesive energy": 5.26}, "vCPU_hours": 0.15, "longest_run": "Our DFT code, r²SCAN relaxation (10 atoms, 560 k-points, 4 steps): 34 s on 4 vCPUs (Intel Xeon Platinum 8375C)", "notes_on_the_results": {"notes": ["Its formation energy is from hcp Y (space group P6_3/mmc, ferromagnetic in r²SCAN, unlike the real metal; the moments lower it by about 40 meV per atom), ferromagnetic fcc Ni (space group Fm-3m) and Si (space group Fd-3m)."]}}, {"method": "r²SCAN", "program": "VASP 6.6.1", "values": {"formation energy": -0.707, "cohesive energy": 5.26}, "notes_on_the_results": {"notes": ["Its formation energy is from hcp Y (space group P6_3/mmc, ferromagnetic in r²SCAN, unlike the real metal; the moments lower it by about 40 meV per atom), ferromagnetic fcc Ni (space group Fm-3m) and Si (space group Fd-3m)."]}}, {"method": "r²SCAN+D3", "program": "our DFT code", "values": {"formation energy": -0.745}, "vCPU_hours": 0.26, "longest_run": "Our DFT code, r²SCAN+D3 single point (10 atoms, 640 k-points): 36 s on 4 vCPUs (AMD EPYC)", "notes_on_the_results": {"notes": ["Its formation energy is from hcp Y (space group P6_3/mmc, ferromagnetic in r²SCAN+D3, unlike the real metal; the moments lower it by about 40 meV per atom), ferromagnetic fcc Ni (space group Fm-3m) and Si (space group Fd-3m)."]}}, {"method": "r²SCAN+D4", "program": "our DFT code", "values": {"formation energy": -0.73}, "vCPU_hours": 0.44, "longest_run": "Our DFT code, r²SCAN+D4 single point (10 atoms, 640 k-points): 45 s on 4 vCPUs (AMD EPYC)", "notes_on_the_results": {"notes": ["Its formation energy is from hcp Y (space group P6_3/mmc, ferromagnetic in r²SCAN+D4, unlike the real metal; the moments lower it by about 40 meV per atom), ferromagnetic fcc Ni (space group Fm-3m) and Si (space group Fd-3m)."]}}, {"method": "r²SCAN+rVV10", "program": "our DFT code", "values": {"formation energy": -0.729, "cohesive energy": 5.47}, "vCPU_hours": 0.31, "longest_run": "Our DFT code, r²SCAN+rVV10 single point (10 atoms, 640 k-points): 22 s on 16 vCPUs (Intel Xeon)", "notes_on_the_results": {"notes": ["Its formation energy is from hcp Y (space group P6_3/mmc, ferromagnetic in r²SCAN+rVV10, unlike the real metal; the moments lower it by about 40 meV per atom), ferromagnetic fcc Ni (space group Fm-3m) and Si (space group Fd-3m)."]}}], "hybrid functionals": [{"method": "B3LYP", "program": "our DFT code", "values": {"formation energy": -0.585}, "vCPU_hours": 3.8, "longest_run": "Our DFT code, B3LYP relaxation (10 atoms, 100 k-points, 6 steps): 5.4 min on 16 vCPUs (AMD EPYC)", "notes_on_the_results": {"notes": ["Its formation energy is from hcp Y (space group P6_3/mmc, antiferromagnetic in the lowest state that our search found in B3LYP, unlike the real metal), ferromagnetic fcc Ni (space group Fm-3m) and Si (space group Fd-3m)."]}}, {"method": "HSE06", "program": "our DFT code", "values": {"formation energy": -0.734}, "vCPU_hours": 3.1, "longest_run": "Our DFT code, HSE06 relaxation (10 atoms, 100 k-points, 6 steps): 3.0 min on 16 vCPUs (AMD EPYC)", "notes_on_the_results": {"notes": ["Its formation energy is from hcp Y (space group P6_3/mmc, ferromagnetic in the lowest state that our search found in HSE06, unlike the real metal; the moments lower it by about 50 meV per atom), fcc Ni (space group Fm-3m, antiferromagnetic in the lowest state that our search found in HSE06, unlike the real metal) and Si (space group Fd-3m)."]}}, {"method": "HSE06+D3", "program": "our DFT code", "values": {"formation energy": -0.85}, "vCPU_hours": 2.1, "longest_run": "Our DFT code, HSE06+D3 relaxation (10 atoms, 100 k-points, 7 steps): 3.2 min on 16 vCPUs (AMD EPYC)", "notes_on_the_results": {"notes": ["Its formation energy is from hcp Y (space group P6_3/mmc, antiferromagnetic in the lowest state that our search found in HSE06+D3, unlike the real metal), ferromagnetic fcc Ni (space group Fm-3m) and Si (space group Fd-3m)."]}}, {"method": "HSEsol", "program": "our DFT code", "values": {"formation energy": -0.8}, "vCPU_hours": 2.6, "longest_run": "Our DFT code, HSEsol single point (10 atoms, 100 k-points, spin-polarised): 4.2 min on 16 vCPUs (AMD EPYC)", "notes_on_the_results": {"notes": ["Its formation energy is from hcp Y (space group P6_3/mmc, ferromagnetic in the lowest state that our search found in HSEsol, unlike the real metal), ferromagnetic fcc Ni (space group Fm-3m) and Si (space group Fd-3m)."]}}, {"method": "PBE0", "program": "our DFT code", "values": {"formation energy": -0.733}, "vCPU_hours": 4.0, "longest_run": "Our DFT code, PBE0 single point (10 atoms, 100 k-points, spin-polarised): 6.7 min on 16 vCPUs (AMD EPYC)", "notes_on_the_results": {"notes": ["Its formation energy is from hcp Y (space group P6_3/mmc, ferromagnetic in the lowest state that our search found in PBE0, unlike the real metal), fcc Ni (space group Fm-3m, antiferromagnetic in the lowest state that our search found in PBE0, unlike the real metal) and Si (space group Fd-3m)."]}}, {"method": "r²SCAN0", "program": "our DFT code", "values": {"formation energy": -0.712}, "vCPU_hours": 3.0, "longest_run": "Our DFT code, r²SCAN0 relaxation (10 atoms, 100 k-points, 6 steps): 4.2 min on 16 vCPUs (AMD EPYC)", "notes_on_the_results": {"notes": ["Its formation energy is from hcp Y (space group P6_3/mmc, antiferromagnetic in the lowest state that our search found in r²SCAN0, unlike the real metal), fcc Ni (space group Fm-3m, antiferromagnetic in the lowest state that our search found in r²SCAN0, unlike the real metal) and Si (space group Fd-3m)."]}}, {"method": "r²SCANh", "program": "our DFT code", "values": {"formation energy": -0.726}, "vCPU_hours": 2.7, "longest_run": "Our DFT code, r²SCANh single point (10 atoms, 100 k-points, spin-polarised): 3.3 min on 16 vCPUs (AMD EPYC)", "notes_on_the_results": {"notes": ["Its formation energy is from hcp Y (space group P6_3/mmc, ferromagnetic in the lowest state that our search found in r²SCANh, unlike the real metal; the moments lower it by about 75 meV per atom), ferromagnetic fcc Ni (space group Fm-3m) and Si (space group Fd-3m)."]}}]}, "without_a_value": [{"methods": ["SCAN in VASP"], "why": "Our set-up doesn't run it."}, {"methods": ["AM05 in VASP"], "why": "Our set-up doesn't run it."}, {"methods": ["optB88-vdW in VASP"], "why": "Our set-up doesn't run it."}, {"methods": ["PBE+U in our DFT code"], "why": "Our set-up doesn't run it: PBE+U's Hubbard U and elements' energies were fitted to oxides, and don't hold in an alloy."}, {"methods": ["OFR2 in VASP"], "why": "Our set-up doesn't run it."}]}